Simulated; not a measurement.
{"formula": "Mg2Ge", "space_group": "Fm-3m", "property": "point defect", "of": {"defect": "Ge vacancy"}, "method": {"name": "r²SCAN supercell at one k-point, searched from several starting structures in PBEsol, corrected for its size, and set against HSE06's band edges", "program": "VASP 6.6.1, with our DFT code for the band edges and the permittivity, and pydefect 0.10.1 for the correction", "known_error": "Seven anion vacancies' levels were 0.6 eV from measured ones on average; formation energies were 0.5 eV off for Schottky and Frenkel pairs, nearly all in halides, and a like calculation of neutral oxygen vacancies was 0.8 eV off."}, "notes": ["Charges from +4 to +2 were calculated, in a supercell of 48 atoms whose images lie 11.0 Å apart. There, at one mean-value k-point, away from Γ, VASP relaxed five defect structures with PBEsol, and then, with r²SCAN, the best at each charge that the defect held. A relaxation stops, often at its first step in the second functional, once it is predicted to gain under 4 meV more in the first or 8 meV in the second, and that gain is counted. One that runs out of steps may have up to 50 meV left. The size correction (after Kumagai and Oba) uses a static permittivity of 19.6.", "Aligned by the mean electrostatic potential, HSE06's valence-band top lies 0.14 eV below r²SCAN's, and its conduction-band bottom 0.05 eV below r²SCAN's, whose gap is 0.42 eV with the supercell's settings. Unless it is said below, a deep level stays put while those edges move, so its depth changes by that edge's shift."], "caution": "Some of these results are doubtful; see the notes after them.", "values": {"host_band_gap_eV": 0.51, "stable_charges": [2, 1, 0], "further_charges_may_be_stable": true, "transition_levels": [{"charges": "+2/+1", "above_valence_band_eV": 0.47, "below_conduction_band_eV": 0.04, "kind": "shallow donor"}, {"charges": "+1/0", "above_valence_band_eV": 0.5, "below_conduction_band_eV": 0.01, "kind": "shallow donor"}], "formation_energy_with_fermi_level_at_valence_band_top_eV": {"+2": 1.5, "+1": 1.97, "0": 2.48}, "formation_energy_with_fermi_level_in_mid_gap_eV": 2.01, "growth_for_these_energies": {"favours_the_defect": "most", "chemical_potentials_from_elements_at_0_K_eV": {"Ge": -1.05}, "in_equilibrium_with": ["elemental Mg"]}, "opposite_growth": {"chemical_potentials_from_elements_at_0_K_eV": {"Ge": 0.0}, "in_equilibrium_with": ["elemental Ge"], "adds_to_formation_energy_eV": 1.05}}, "structure": {"cell": {"a": 6.367}, "sites": [["Mg", "8c", 0.25, 0.25, 0.25], ["Ge", "4a", 0, 0, 0]], "relaxed_in": "r²SCAN", "starting_structure": "a measured one from the Crystallography Open Database"}, "ground_state": {"method": "r²SCAN", "program": "our DFT code", "energy_above_hull_meV_per_atom": 0, "magnetic_order": "none"}, "notes_on_the_results": {"notes": ["The level (+2/+1) is shallow: no supercell had that charge, and a hydrogen-like model with a calculated band mass of 0.26 free-electron masses binds it by roughly 0.037 eV. The level (+1/0) is shallow: no supercell had that charge, and a hydrogen-like model with a calculated band mass of 0.26 free-electron masses binds it by under 0.01 eV.", "At a charge of +2, its 8 nearest Mg (at first 2.76 Å away) move about 0.05 Å outwards.", "No run was made at a charge of +1 and 0, so a deeper state there isn't ruled out. No run was made at a negative charge, since the search stops where PBEsol shows no level of the defect's own for more electrons, so such a state isn't ruled out.", "The remaining notes are on the crystal's structure and ground state.", "In r²SCAN, a gap as narrow as this crystal's is often half the real one, or less."]}, "run_times": {"this_property": ["Our DFT code, r²SCAN single point (3 atoms, 5×5×5 k-mesh): 3 s on 4 vCPUs (Intel Xeon).", "Our DFT code, HSE06 single point with band energies (3 atoms, 6×6×6 k-mesh, bands at 1 k-point): 9 s on 16 vCPUs (Intel Xeon).", "Our DFT code, r²SCAN single point with band energies (3 atoms, 7×7×7 k-mesh, bands at 4 k-points): 4 s on 4 vCPUs (Intel Xeon).", "Our DFT code, r²SCAN DFPT Γ-point phonons, permittivity and Born charges with their ground state (3 atoms, 6×6×6 k-mesh, 9×9×9 k-mesh for the density and further k-points of its own for the field's response): 27 s on 4 vCPUs (Intel Xeon).", "pydefect, finite-size charge corrections, 6 runs: 2 to 4 s each on 4 vCPUs (AMD EPYC), summing to 16 s.", "Its runs, timed or not, include those on the perfect crystal, and any on an element, but not those behind its hull of competing phases."]}}